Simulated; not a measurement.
{"formula": "LaAg2SnSi", "space_group": "I4mm", "property": "Bader charges", "method": {"name": "r²SCAN, with Bader's analysis of the density", "program": "our DFT code", "known_error": "In our tests on over 100 crystals, our DFT code's and VASP's mean charges of an element differed by 0.01 e in the median, and by about 0.3 e at most, in perchlorates, where our DFT code's match a calculation with all the electrons."}, "notes": ["A Bader charge is not an oxidation state: in a salt it's usually smaller, and in an alloy it also counts how the atoms share the space.", "Our own script averages the atoms' charges, and gives any maximum of the density on a bond between two like atoms of a non-metal or metalloid to those atoms.", "Electrons between the atoms, as in an electride, count as an atom's unless the density has a maximum there.", "The values leave out spin–orbit coupling."], "structure": {"cell": {"a": 4.429, "c": 11.287}, "sites": [["La", "2a", 0, 0, 0], ["Ag", "4b", 0, 0.5, 0.2303], ["Sn", "2a", 0, 0, 0.3816], ["Si", "2a", 0, 0, 0.611]], "relaxed_in": "r²SCAN", "starting_structure": "a calculated one from the Open Quantum Materials Database"}, "values": {"mean_charges_e": {"La": 1.53, "Ag": -0.36, "Sn": -0.42, "Si": -0.39}, "mean_basin_volumes_Å3": {"La": 23.4, "Ag": 20.7, "Sn": 26.0, "Si": 19.8}}, "ground_state": {"method": "r²SCAN", "program": "our DFT code", "energy_above_hull_meV_per_atom": 22, "magnetic_order": "none"}, "run_times": {"this_property": ["Our DFT code, r²SCAN single point with Bader charges (5 atoms, 864 k-points): 25 s on 4 vCPUs (AMD EPYC)."]}}